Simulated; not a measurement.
{"formula": "K3Y2AcO6", "space_group": "C2/m", "property": "refractive index and optical absorption", "method": {"name": "r²SCAN by independent particles, moved to HSE06's gap, without excitons, local fields, phonons or spin–orbit coupling", "program": "dft", "known_error": "In our tests on 54 crystals with direct gaps over 1.2 eV, it missed the refractive index measured below the gap by 3% on average, while Abbe numbers were about a quarter too high, and absorption near the edge was often only half the measured."}, "notes": ["Coordinates of k are in the reciprocal axes of the conventional cell.", "The remaining notes are on the crystal's structure and ground state.", "The gap in r²SCAN is typically 20 to 30% too narrow, by our tests.", "With spin–orbit coupling a gap in r²SCAN is usually too narrow, so it needn't be nearer the real one than the gap without."], "caution": "Some of these results are doubtful; see the notes after them.", "structure": {"cell": {"a": 16.233, "b": 3.574, "c": 7.507, "beta": 106.48}, "sites": [["K", "2a", 0, 0, 0], ["K", "4i", 0.3298, 0, 0.6702], ["Y", "4i", 0.3298, 0, 0.157], ["Ac", "2c", 0, 0, 0.5], ["O", "4i", 0.1612, 0, 0.6344], ["O", "4i", 0.1829, 0, 0.049], ["O", "4i", 0.4782, 0, 0.2597]], "relaxed_in": "r²SCAN", "starting_structure": "a calculated one from the Alexandria database"}, "values": {"refractive_index_at_long_wavelengths": 1.81, "electronic_permittivity": 3.27, "refractive_index_at_589_nm": 1.84, "refractive_index_at_589_nm_by_polarisation": {"at 31° from c": 1.78, "along b": 1.86, "at 48° from a": 1.87}, "birefringence_at_long_wavelengths": 0.076, "birefringence_at_589_nm": 0.082, "abbe_number": 40, "onset_of_direct_absorption_at_1_per_μm_eV": 5.28, "onset_above_band_gap_eV": 0.3, "onset_of_direct_absorption_at_10_per_μm_eV": 5.77, "direct_absorption_at_589_nm_per_μm": 0, "efficiency_of_an_ideal_solar_cell_0.5_μm_thick_by_direct_absorption_percent": 0.0}, "ground_state": {"method": "r²SCAN", "program": "dft", "energy_above_hull_meV_per_atom": 31, "magnetic_order": "none"}, "notes_on_the_results": {"notes": ["Every transition is moved up by 1.02 eV, which makes the least direct gap 5.17 eV, as in HSE06. The band gap in HSE06 is 4.98 eV, and without phonons nothing is absorbed between the two.", "The transition across r²SCAN's least direct gap, at the zone-boundary point k = (0.5, 0.5, 0), is weak: its Kane energy 2|p|²/m is 0.34 eV, as a mean over polarisations. No transition at that point up to 3.0 eV higher has a mean Kane energy of 1 eV.", "Some polarisation reaches 1 per μm at 5.19 eV, and at 5.50 eV all of them do, a spread of 0.31 eV. The first polarisation lies at 49° from a and the last at 36° from c, 86° apart.", "Up to 12 eV, the mean ε₂, smoothed by 0.1 eV, has a peak of 4.5 at 10.4 eV.", "Spin–orbit coupling, which is left out, narrows the least direct gap by 0.22 eV, and may move the onsets by as much.", "The onsets share the error of HSE06's gap. In our tests on crystals other than halides to which it gave 4 to 6 eV, HSE06 missed 14 measured band gaps by 0.4 eV on average, nearly always too narrow, and 28 edges of absorption by as much, either way."]}, "run_times": {"this_property": ["HSE06 single point with band energies (12 atoms, 36 k-points, bands at 3 k-points): 19 s on 16 vCPUs (Intel Xeon).", "r²SCAN single point with independent-particle optics, 2 runs (12 atoms, 96 k-points): 44 s (1 k-point for the optics, 46 empty bands) and 14 min (65 empty bands, k·p interpolation between the k-points) on 4 vCPUs (Intel Xeon).", "Together these used 63 vCPU-minutes."]}}